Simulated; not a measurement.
{"formula": "Na2CuO2", "space_group": "Immm", "property": "relaxed structure and formation energy", "method": {"name": "r²SCAN", "program": "dft", "known_error": "On oxides and halides in our tests, it missed measured formation enthalpies by 0.07 eV per atom and volumes by 1% on average. Its competing phases and elements may have used any of our builds. Put on one zero, their energies agreed within 0.13 meV per atom in nine of ten, but about one magnetic run in fifty ended in another state."}, "notes": ["A learned potential took the relaxation's first steps, and DFT finished it. No distortion of lower symmetry was looked for, except any that an order of spins or orbitals brings, so the crystal may be unstable against one.", "The hull is built from a list of measured and predicted phases of these elements, in the same method. Most of those were relaxed by a learned potential and then loosely by DFT, which in a few left the potential's cell as it was.", "In our tests the cohesive energies of 22 transition metals missed by 0.4 eV per atom on average, and a compound carries its elements' errors in proportion.", "The formation energy is relative to bcc Na, fcc Cu and O₂ molecules.", "The relaxed crystal is itself among the listed phases, one from the Materials Project.", "r²SCAN binds monovalent Cu in oxides too weakly against divalent Cu and the metal, by about 0.1 eV for each Cu atom in our test against measurement. So it makes Cu₂O unstable against CuO and Cu, though the real one is stable.", "Its gap is called direct or indirect in the zone of the magnetic cell, which is 4 times as large as the crystal's primitive cell and folds its bands.", "r²SCAN can choose the wrong magnetic order, or give one to a crystal that really has none."], "caution": "Some of these results are doubtful; see the notes after them.", "values": {"formation_energy_eV_per_atom": -1.219, "energy_above_hull_meV_per_atom": 25, "cohesive_energy_eV_per_atom": 3.57, "band_gap_eV": 1.27, "gap_is_direct": true, "least_direct_gap_eV": 1.27, "density_g_per_cm3": 3.64, "volume_Å3_per_atom": 12.92, "magnetic_order": "antiferromagnetic", "kind_of_order_is_decided_in_this_method": true, "net_moment_μB_per_formula_unit": 0.0, "dimensions_of_bonding": 3, "is_polar": false, "nearest_neighbours_Å": {"Cu–O": 1.96, "Na–O": 2.3}, "neighbours": {"Na": "4 O at 2.30 Å [NaO₄, with angles of 79, 100 and 153°]", "Cu": "4 O at 1.96 Å [CuO₄ square, angles 83 to 97°]", "O": "2 Cu at 1.96 Å (97° apart) and 4 Na at 2.30 Å"}, "shortest_distances_of_other_pairs_Å": {"Na–Na": 2.94, "Cu–Cu": 2.94, "Na–Cu": 3.07}, "lowest_mixture_of_other_formulas": [{"formula": "Na3CuO3", "space_group": "Cmce", "share_of_atoms": 0.7, "formation_energy_eV_per_atom": -1.306, "structure_is_from": "the Materials Project"}, {"formula": "NaCuO", "space_group": "I4/mmm", "share_of_atoms": 0.3, "formation_energy_eV_per_atom": -1.102, "structure_is_from": "the Materials Project"}], "energy_above_that_mixture_meV_per_atom": 25}, "structure": {"cell": {"a": 2.941, "b": 4.479, "c": 9.811}, "sites": [["Na", "4i", 0, 0, 0.3127], ["Cu", "2a", 0, 0, 0], ["O", "4j", 0.5, 0, 0.1322]], "relaxed_in": "r²SCAN", "before_relaxation": {"source": "a calculated one from the Materials Project", "space_group": "Immm", "cell": {"a": 3.002, "b": 4.527, "c": 9.96}, "sites": [["Na", "4i", 0, 0, 0.3117], ["Cu", "2a", 0, 0, 0], ["O", "4j", 0.5, 0, 0.1325]]}}, "notes_on_the_results": {"notes": ["Through its 4 O, Na shares edges with 4 Na and 1 Cu, and corners with 4 Na (Na–O–Na 79 to 153°) and 6 Cu. Through its 4 O, Cu shares edges with 2 Na and 2 Cu, and corners with 12 Na.", "Another structure of this formula, one from the Materials Project in space group Cmc2_1, lies 11 meV per atom below the crystal. That structure has a formation energy of −1.230 eV per atom and 12.1 Å³ per atom, and is listed with 10 atoms in its primitive cell. On its own mesh of k-points, that structure's gap is 0.9 eV in r²SCAN (a full calculation may find another magnetic order, and a gap that differs by about 1 eV).", "Without a U, the gap in r²SCAN of a compound with moments on an open d shell can be several times too narrow."]}, "run_times": {"relaxation_and_ground_state": ["The learned potential PET-MAD, first guess at the structure, which DFT may not use (5 atoms): 13 s on 4 vCPUs (AMD EPYC).", "r²SCAN single point, 15 runs: from 4 s (5 atoms, 432 k-points, spin-polarised, light settings) to 22 s (5 atoms, 1,024 k-points, spin-polarised) on 4 vCPUs, summing to 2.5 min.", "r²SCAN single point, 8 runs (spin-polarised): from 3 s (10 atoms, 240 k-points, light settings) to 20 s (20 atoms, 256 k-points) on 16 vCPUs, summing to 70 s.", "r²SCAN relaxation (5 atoms, 320 k-points, spin-polarised, 5 steps): 15 s on 4 vCPUs (Intel Xeon).", "r²SCAN relaxation (20 atoms, 40 k-points, spin-polarised, 4 steps): 6 s on 16 vCPUs (AMD EPYC).", "r²SCAN single point with band energies, 2 runs (20 atoms, 256 k-points, spin-polarised): 25 s (bands at 15 k-points) and 41 s (bands at 108 k-points) on 16 vCPUs (Intel Xeon).", "Together these used 50 vCPU-minutes."]}}